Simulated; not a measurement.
{"series": "Ions by the loss of O from Zr(O)X2, in the gas", "what_changes": "the ligand X", "about": "These values are gathered from the members' own records, and the series may have further members that aren't given here. A pair of members is compared in the methods that have both. The methods disagree on it if two put it in opposite orders, each by more than any stated margin, and it's otherwise too close to tell if one is within that margin. Signs are counted likewise. A percentage is null where the mean size is within the margin. Agreement between methods doesn't show that they're right.", "quantities": [{"quantity": "the threshold at 0 K of dissociative attachment, with the electron on what is lost, in eV", "methods_and_checks": ["A threshold is the least energy that an electron has to bring for the parts at rest, with no barrier or resonance calculated, and a negative one means that the step gives out energy. Single points in PySCF, in a triple-zeta basis with diffuse functions (quadruple zeta for CCSD(T)), on ωB97X-D3(BJ) structures, with a shared spin–orbit shift and, unless the value is vertical, zero-point energy. A member may never have been made. Each ion has the lowest form that any start reached. Other isomers weren't searched for, and may lie lower. Thresholds of attachment aren't checked against measurements."], "members": [{"member": "e⁻ + Zr(O)H2 → ZrH2 + O⁻ (X = H)", "ωB97M-V": 6.38, "PBE0-D3(BJ)": 6.31, "r²SCAN-D4": 6.36, "B2GP-PLYP-D3(BJ)": 6.67, "CCSD(T)": 6.7}, {"member": "e⁻ + ZrOF2 → ZrF2 + O⁻ (X = F)", "note": "The singlet of ZrF2 lies too close to its triplet to be sure of its spin.", "ωB97M-V": 6.0, "PBE0-D3(BJ)": 5.92, "r²SCAN-D4": 5.98, "B2GP-PLYP-D3(BJ)": 6.22, "CCSD(T)": 6.21}, {"member": "e⁻ + ZrOCl2 → ZrCl2 + O⁻ (X = Cl)", "ωB97M-V": 6.08, "PBE0-D3(BJ)": 6.01, "r²SCAN-D4": 6.07, "B2GP-PLYP-D3(BJ)": 6.32, "CCSD(T)": 6.32}, {"member": "e⁻ + ZrOBr2 → ZrBr2 + O⁻ (X = Br)", "ωB97M-V": 6.09, "PBE0-D3(BJ)": 6.02, "r²SCAN-D4": 6.09, "B2GP-PLYP-D3(BJ)": 6.34, "CCSD(T)": 6.33}, {"member": "e⁻ + ZrOI2 → ZrI2 + O⁻ (X = I)", "ωB97M-V": 6.1, "PBE0-D3(BJ)": 6.04, "r²SCAN-D4": 6.12, "B2GP-PLYP-D3(BJ)": 6.37, "CCSD(T)": 6.36}, {"member": "e⁻ + ZrO(OH)2 → Zr(OH)2 + O⁻ (X = OH, hydroxo)", "note": "The methods disagree on the spin of Zr(OH)2: the singlet is lower in ωB97M-V, by up to 0.05 eV. The relaxed Zr(OH)2 is taken as the triplet in every method.", "ωB97M-V": 6.04, "PBE0-D3(BJ)": 5.94, "r²SCAN-D4": 6.01, "B2GP-PLYP-D3(BJ)": 6.22, "CCSD(T)": 6.21}], "agreement": {"margin": 0.05, "all methods": {"on_each_member's_sign": {"agree": 6, "disagree": 0}, "on_each_pair's_order": {"agree": 9, "disagree": 0, "too_close_to_tell": 6}}, "PBE0-D3(BJ) against ωB97M-V": {"on_each_member's_sign": {"agree": 6, "disagree": 0}, "on_each_pair's_order": {"agree": 9, "disagree": 0, "too_close_to_tell": 6}, "mean_difference": -0.075, "mean_absolute_difference_as_percent_of_the_mean_size": 1.2, "mean_absolute_difference_in_changes_between_members_as_percent_of_their_mean_size": 11.0}, "r²SCAN-D4 against ωB97M-V": {"on_each_member's_sign": {"agree": 6, "disagree": 0}, "on_each_pair's_order": {"agree": 9, "disagree": 0, "too_close_to_tell": 6}, "mean_difference": -0.01, "mean_absolute_difference_as_percent_of_the_mean_size": 0.3, "mean_absolute_difference_in_changes_between_members_as_percent_of_their_mean_size": 15.3}, "B2GP-PLYP-D3(BJ) against ωB97M-V": {"on_each_member's_sign": {"agree": 6, "disagree": 0}, "on_each_pair's_order": {"agree": 9, "disagree": 0, "too_close_to_tell": 6}, "mean_difference": 0.242, "mean_absolute_difference_as_percent_of_the_mean_size": 4.0, "mean_absolute_difference_in_changes_between_members_as_percent_of_their_mean_size": 34.0}, "CCSD(T) against ωB97M-V": {"on_each_member's_sign": {"agree": 6, "disagree": 0}, "on_each_pair's_order": {"agree": 9, "disagree": 0, "too_close_to_tell": 6}, "mean_difference": 0.24, "mean_absolute_difference_as_percent_of_the_mean_size": 3.9, "mean_absolute_difference_in_changes_between_members_as_percent_of_their_mean_size": 43.1}}}, {"quantity": "the threshold at 0 K of dissociative ionisation, in eV", "methods_and_checks": ["A threshold is the least energy that an electron has to bring for the parts at rest, with no barrier or resonance calculated, and a negative one means that the step gives out energy. Single points in PySCF, in a triple-zeta basis with diffuse functions (quadruple zeta for CCSD(T)), on ωB97X-D3(BJ) structures, with a shared spin–orbit shift and, unless the value is vertical, zero-point energy. A member may never have been made. Each ion has the lowest form that any start reached. Other isomers weren't searched for, and may lie lower. The check that follows covers only the members that are marked as within it. On 16 measured thresholds of dissociative ionisation (of halomethanes, three hydrides and three carbonyls), ωB97M-V is off by a mean of 0.25 eV (2.1%), which passes the limit of 3% that was set beforehand, as do its trends."], "members": [{"member": "e⁻ + Zr(O)H2 → ZrH2⁺ + O + 2 e⁻ (X = H)", "note": "CCSD(T) is unsure, since its triples move it by 0.61 eV for this value.", "ωB97M-V": 14.72, "PBE0-D3(BJ)": 14.71, "r²SCAN-D4": 15.01, "B2GP-PLYP-D3(BJ)": 15.0, "CCSD(T)": 15.06}, {"member": "e⁻ + ZrOCl2 → ZrCl2⁺ + O + 2 e⁻ (X = Cl)", "ωB97M-V": 14.75, "PBE0-D3(BJ)": 14.6, "r²SCAN-D4": 14.76, "B2GP-PLYP-D3(BJ)": 14.92, "CCSD(T)": 14.97}, {"member": "e⁻ + ZrOBr2 → ZrBr2⁺ + O + 2 e⁻ (X = Br)", "ωB97M-V": 14.71, "PBE0-D3(BJ)": 14.51, "r²SCAN-D4": 14.68, "B2GP-PLYP-D3(BJ)": 14.83, "CCSD(T)": 14.9}, {"member": "e⁻ + ZrOI2 → ZrI2⁺ + O + 2 e⁻ (X = I)", "ωB97M-V": 14.64, "PBE0-D3(BJ)": 14.39, "r²SCAN-D4": 14.57, "B2GP-PLYP-D3(BJ)": 14.67, "CCSD(T)": 14.75}, {"member": "e⁻ + ZrO(OH)2 → Zr(OH)2⁺ + O + 2 e⁻ (X = OH, hydroxo)", "ωB97M-V": 13.56, "PBE0-D3(BJ)": 13.43, "r²SCAN-D4": 13.6, "B2GP-PLYP-D3(BJ)": 13.71, "CCSD(T)": 13.75}], "agreement": {"margin": 0.05, "all methods": {"on_each_member's_sign": {"agree": 5, "disagree": 0}, "on_each_pair's_order": {"agree": 7, "disagree": 0, "too_close_to_tell": 3}}, "PBE0-D3(BJ) against ωB97M-V": {"on_each_member's_sign": {"agree": 5, "disagree": 0}, "on_each_pair's_order": {"agree": 7, "disagree": 0, "too_close_to_tell": 3}, "mean_difference": -0.148, "mean_absolute_difference_as_percent_of_the_mean_size": 1.0, "mean_absolute_difference_in_changes_between_members_as_percent_of_their_mean_size": 22.4}, "r²SCAN-D4 against ωB97M-V": {"on_each_member's_sign": {"agree": 5, "disagree": 0}, "on_each_pair's_order": {"agree": 7, "disagree": 0, "too_close_to_tell": 3}, "mean_difference": 0.048, "mean_absolute_difference_as_percent_of_the_mean_size": 0.6, "mean_absolute_difference_in_changes_between_members_as_percent_of_their_mean_size": 32.1}, "B2GP-PLYP-D3(BJ) against ωB97M-V": {"on_each_member's_sign": {"agree": 5, "disagree": 0}, "on_each_pair's_order": {"agree": 7, "disagree": 0, "too_close_to_tell": 3}, "mean_difference": 0.15, "mean_absolute_difference_as_percent_of_the_mean_size": 1.0, "mean_absolute_difference_in_changes_between_members_as_percent_of_their_mean_size": 22.4}, "CCSD(T) against ωB97M-V": {"on_each_member's_sign": {"agree": 5, "disagree": 0}, "on_each_pair's_order": {"agree": 7, "disagree": 0, "too_close_to_tell": 3}, "mean_difference": 0.21, "mean_absolute_difference_as_percent_of_the_mean_size": 1.5, "mean_absolute_difference_in_changes_between_members_as_percent_of_their_mean_size": 19.9}}}, {"quantity": "the threshold at 0 K of dissociative attachment, with the electron on what remains, in eV", "methods_and_checks": ["A threshold is the least energy that an electron has to bring for the parts at rest, with no barrier or resonance calculated, and a negative one means that the step gives out energy. Single points in PySCF, in a triple-zeta basis with diffuse functions (quadruple zeta for CCSD(T)), on ωB97X-D3(BJ) structures, with a shared spin–orbit shift and, unless the value is vertical, zero-point energy. A member may never have been made. Each ion has the lowest form that any start reached. Other isomers weren't searched for, and may lie lower. Thresholds of attachment aren't checked against measurements."], "members": [{"member": "e⁻ + Zr(O)H2 → ZrH2⁻ + O (X = H)", "note": "In the reference determinant of B2GP-PLYP-D3(BJ), ZrH2⁻ is a mixture of spins (⟨S²⟩ is 1.32, against 0.75 for a pure doublet), which makes B2GP-PLYP-D3(BJ) less sure.", "ωB97M-V": 7.15, "PBE0-D3(BJ)": 7.07, "r²SCAN-D4": 7.22, "B2GP-PLYP-D3(BJ)": 7.47, "CCSD(T)": 7.23}, {"member": "e⁻ + ZrOCl2 → ZrCl2⁻ + O (X = Cl)", "ωB97M-V": 5.99, "PBE0-D3(BJ)": 6.1, "r²SCAN-D4": 6.24, "B2GP-PLYP-D3(BJ)": 6.22, "CCSD(T)": 6.13}, {"member": "e⁻ + ZrOBr2 → ZrBr2⁻ + O (X = Br)", "note": "The methods disagree on the spin of ZrBr2⁻: the quartet is lower in PBE0-D3(BJ) and r²SCAN-D4, by up to 0.22 eV. The relaxed ZrBr2⁻ is taken as the doublet in every method.", "ωB97M-V": 5.92, "PBE0-D3(BJ)": 6.05, "r²SCAN-D4": 6.39, "B2GP-PLYP-D3(BJ)": 6.18, "CCSD(T)": 6.07}, {"member": "e⁻ + ZrOI2 → ZrI2⁻ + O (X = I)", "note": "The methods disagree on the spin of ZrI2⁻: the quartet is lower in PBE0-D3(BJ) and r²SCAN-D4, by up to 0.13 eV. The relaxed ZrI2⁻ is taken as the doublet in every method.", "ωB97M-V": 5.82, "PBE0-D3(BJ)": 5.92, "r²SCAN-D4": 6.1, "B2GP-PLYP-D3(BJ)": 6.16, "CCSD(T)": 6.03}, {"member": "e⁻ + ZrO(OH)2 → Zr(OH)2⁻ + O (X = OH, hydroxo)", "ωB97M-V": 6.86, "PBE0-D3(BJ)": 6.86, "r²SCAN-D4": 7.09, "B2GP-PLYP-D3(BJ)": 7.01, "CCSD(T)": 6.87}], "agreement": {"margin": 0.05, "all methods": {"on_each_member's_sign": {"agree": 5, "disagree": 0}, "on_each_pair's_order": {"agree": 8, "disagree": 1, "too_close_to_tell": 1}}, "PBE0-D3(BJ) against ωB97M-V": {"on_each_member's_sign": {"agree": 5, "disagree": 0}, "on_each_pair's_order": {"agree": 9, "disagree": 0, "too_close_to_tell": 1}, "mean_difference": 0.052, "mean_absolute_difference_as_percent_of_the_mean_size": 1.3, "mean_absolute_difference_in_changes_between_members_as_percent_of_their_mean_size": 14.7}, "r²SCAN-D4 against ωB97M-V": {"on_each_member's_sign": {"agree": 5, "disagree": 0}, "on_each_pair's_order": {"agree": 9, "disagree": 1}, "mean_difference": 0.26, "mean_absolute_difference_as_percent_of_the_mean_size": 4.1, "mean_absolute_difference_in_changes_between_members_as_percent_of_their_mean_size": 23.6}, "B2GP-PLYP-D3(BJ) against ωB97M-V": {"on_each_member's_sign": {"agree": 5, "disagree": 0}, "on_each_pair's_order": {"agree": 8, "disagree": 0, "too_close_to_tell": 2}, "mean_difference": 0.26, "mean_absolute_difference_as_percent_of_the_mean_size": 4.1, "mean_absolute_difference_in_changes_between_members_as_percent_of_their_mean_size": 13.1}, "CCSD(T) against ωB97M-V": {"on_each_member's_sign": {"agree": 5, "disagree": 0}, "on_each_pair's_order": {"agree": 9, "disagree": 0, "too_close_to_tell": 1}, "mean_difference": 0.118, "mean_absolute_difference_as_percent_of_the_mean_size": 1.9, "mean_absolute_difference_in_changes_between_members_as_percent_of_their_mean_size": 13.1}}}]}